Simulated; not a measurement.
{"formula": "CaScAu2Si2", "space_group": "P-6m2", "property": "orbital make-up of the electronic states", "method": {"name": "r²SCAN, with Löwdin's projections of the states", "program": "our DFT code", "known_error": "In our tests on 61 crystals, our DFT code and VASP agreed within 0.05 eV on a centre and 1 point on a share nine times in ten, but another choice of orbitals often changes a share by 10 to 60% of itself, and typically moves a centre by 0.1 eV, or by 0.3 for an early metal's d and 0.7 for a metal's p."}, "notes": ["Our DFT code projects the states on free atoms' orbitals, made orthogonal by Löwdin's method, and our own script averages over energy, so counts and shares are approximate.", "A shell's centre is the mean energy of the middle 80% of its filled states, over all its element's atoms, and its marks are the means around their 10% and 90% points. Its count includes its share of the bonds, so a formally empty shell has one too.", "Energies are from the Fermi level, and states are counted down to −12 eV, or −17 for Sc 3d and Si 3p. A shell may have gaps between its marks, so its centre is a mean and needn't be a level. Weight in a distant band can pull a mark far out, and the centre too.", "Densities of states are of both spins, and are converged to about 5%, except beside narrow peaks and in dips. Those at the Fermi level are averaged over about 0.1 eV, so beside a steep edge they take in its tail.", "The rest of the states lies in shells that aren't named, such as most elements' outer s, or in no orbital, as between the atoms. Most metals' empty p shells aren't projected on, so their neighbours' counts and shares take in part of that weight.", "The empty d shell of Ca is projected on for the shares, and not for the counts.", "The d shells of Ca and Sc are wide enough to take in part of the neighbours' states, so their weight in the filled states and at the Fermi level can be too high.", "These states are calculated without spin–orbit coupling, which would split Au 5d."], "values": {"filled_shells": {"Sc 3d": {"electrons_per_atom": 2.0, "centre_eV": -2.72, "lower_mark_eV": -7.4, "upper_mark_eV": -0.3}, "Au 5d": {"electrons_per_atom": 9.6, "centre_eV": -5.66, "lower_mark_eV": -6.7, "upper_mark_eV": -4.0}, "Si 3p": {"electrons_per_atom": 3.3, "centre_eV": -3.67, "lower_mark_eV": -6.9, "upper_mark_eV": -1.2}}, "states_at_the_fermi_level_per_eV_per_atom": 0.45, "mean_states_per_eV_per_atom_in_ranges_from_the_fermi_level": {"−1.5 to 0 eV": 0.3, "−0.3 to 0 eV": 0.43, "0 to 0.3 eV": 0.38, "0 to 1.5 eV": 0.56}, "shares_at_the_fermi_level_percent": {"Sc 3d": 27, "Si 3p": 24, "Ca 3d": 15, "Au 5d": 5, "the rest": 29}, "states_at_the_fermi_level_per_eV_per_atom_of_its_element": {"Ca 3d": 0.4, "Sc 3d": 0.74, "Au 5d": 0.065, "Si 3p": 0.33}}, "structure": {"cell": {"a": 4.297, "c": 7.225}, "sites": [["Ca", "1a", 0, 0, 0], ["Sc", "1b", 0, 0, 0.5], ["Au", "2h", "1/3", "2/3", 0.2598], ["Si", "2i", "2/3", "1/3", 0.3098]], "relaxed_in": "r²SCAN", "starting_structure": "a calculated one, made by putting other elements into a structure from the Materials Project or the Crystallography Open Database and relaxing it with the learned potential PET-OMat"}, "ground_state": {"method": "r²SCAN", "program": "our DFT code", "energy_above_hull_meV_per_atom": 11, "magnetic_order": "none"}, "notes_on_the_results": {"notes": ["Within 1.5 eV of the Fermi level the density of states, per eV and atom and averaged over about 0.1 eV, is highest (1.03) at +1.15 eV. Within 1.5 eV of the Fermi level it is lowest (0.12) at +0.55 eV."]}, "run_times": {"this_property": ["Our DFT code, r²SCAN single point with density of states, 2 runs (6 atoms, 500 k-points, 2,916-point k-mesh for the density of states): 34 to 36 s each on 4 vCPUs (AMD EPYC).", "Of these, the runs added for the analysis of the shells (methods run: r²SCAN) used 2.4 vCPU-minutes.", "Of these, the runs added for the analysis of the Fermi level (methods run: r²SCAN) used 2.3 vCPU-minutes.", "A calculation may also rest on runs that weren't added for it."]}}